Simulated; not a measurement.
{"formula": "RhPd3Ge2", "space_group": "Pmc2_1", "property": "optical response and colour of a metal", "method": {"name": "r²SCAN", "program": "dft", "known_error": "In our tests on 21 metals, its reflectance near 633 nm missed the measured one by 4 percentage points in the median, but by 19 to 28 in copper, TiN and AuAl₂, and in an earlier test by 38 in VN."}, "notes": ["The spectrum is that of independent particles, without local fields or spin–orbit coupling. The free electrons' damping isn't calculated, but taken as 0.1 eV. The transitions between bands are smeared by 0.1 eV, and their lifetimes, which would smooth peaks and dips, are left out.", "A reflectance is a flat surface's at normal incidence, and the colour is that of its mirror reflection in daylight. They and ε are means over polarisations. The film is free-standing and has that mean ε, and the sunlight is AM1.5G. The sphere is far smaller than the wavelength, and a value for a range is a mean over photon energy.", "The lowest plasmon is taken as the first energy at which ε₁ rises through zero with an ε₂ under 2, or under 5 if that zero is sharp. The strongest peak of energy loss can lie far higher. Over 8 eV ε₁ often grazes zero, so the plasmon can be many eV wide, and another zero could have counted. Its energy hasn't been tested against measurement."], "values": {"unscreened_plasma_energy_of_free_electrons_eV": 3.09, "least_unscreened_plasma_energy_over_polarisations_eV": 2.08, "polarisation_of_plasmon_and_onset": "along a", "lowest_plasmon_eV": 17.68, "interband_onset_eV": null, "reflectance_percent": {"450 nm": 50, "550 nm": 52, "633 nm": 55, "650 nm": 55}, "permittivity_at_633_nm": {"ε1": -0.12, "ε2": 22}, "interband_ε2": {"0.5 eV": 63, "0.75 eV": 38, "1 eV": 33, "1.25 eV": 32, "1.5 eV": 27, "2 eV": 21, "3 eV": 14, "5 eV": 7.7}, "plasmonic_quality_−ε1/ε2_at_633_nm": 0.01, "colour_CIELAB": {"L*": 77, "a*": 2, "b*": 3, "C*": 3}, "sunlight_absorbed_by_an_opaque_piece_percent": 44, "daylight_through_a_10_nm_film_percent": 24, "width_of_hyperbolic_range_eV": 0.0, "absorption_of_a_small_sphere_in_water_um2_per_um3": {"400 to 700 nm": 15, "700 to 1350 nm": 4.7}, "mean_interband_ε2_from_800_to_2500_nm": 36}, "structure": {"cell": {"a": 3.921, "b": 7.627, "c": 5.911}, "sites": [["Pd", "2a", 0, 0.0723, 0], ["Pd", "2a", 0, 0.313, 0.3933], ["Pd", "2b", 0.5, 0.1815, 0.6869], ["Rh", "2b", 0.5, 0.4274, 0.0716], ["Ge", "2a", 0, 0.3746, 0.8084], ["Ge", "2b", 0.5, 0.1368, 0.2662]], "relaxed_in": "r²SCAN", "starting_structure": "a guess, made by putting other elements into a known structure and scaling its cell"}, "ground_state": {"method": "r²SCAN", "program": "dft", "energy_above_hull_meV_per_atom": 17, "magnetic_order": "none"}, "notes_on_the_results": {"notes": ["The free electrons' plasma energy is 3.09 eV (3.9 along a, 2.1 along b and 3.0 along c). The plasmon is given for light polarised along a, where the crystal conducts best. That polarisation's ε₁ first rises through zero at 0.85 eV, but with an ε₂ of 33 that is too damped to count as a plasmon. The lowest zero that is sharp, or has little loss, is the plasmon at 17.68 eV.", "For light polarised along a, the ε₂ of the transitions between bands is already over 1 at 0.3 eV, the lowest energy that is looked at, so no onset is given. A clear window, in which it stays under 1 just above the plasmon, is looked for only where the plasmon lies under 5 eV.", "At 633 nm, by axis, ε is −1.8 + 19i along a, −0.82 + 27i along b and 2.3 + 20i along c. Depending on the polarisation, it reflects 55% along a, 59% along b and 52% along c, a contrast of 7 points.", "The absorption of a small sphere of it in water has no strong, clear peak between 0.5 and 5 eV, but rises to 56 μm² per μm³ by 5 eV. The sphere's plasmon needs ε₁ near −3.5 and a small ε₂.", "From 1.17 eV to 2.75 eV, ε₁ is negative for one polarisation and positive for another, and that is the widest of several such stretches. But to count as hyperbolic it has to be larger in size than ε₂ in both, and no such range is 0.05 eV wide. Within that stretch it comes nearest at 1.39 eV, where ε is −7.7 + 30i along a, 7.2 + 29i along b and 7.7 + 30i along c."]}, "run_times": {"this_property": ["r²SCAN single point with independent-particle optics (12 atoms, 320 k-points, 160-point k-mesh for the optics, 195 bands, k·p interpolation between the k-points): 5.7 min on 4 vCPUs (Intel Xeon)."]}}